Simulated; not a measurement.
{"step": "Al(iPr-amd)(CH3)* → Al(CH3)* + iPr-amd*", "abbreviations": {"iPr-amd": "N,N'-diisopropylacetamidinate, C8H17N2"}, "face": "Cu(111)", "about": "Part of a network of reactions for the thermal atomic layer deposition of Cu on itself. The slab was cut from the crystal at rev-vdW-DF2's lattice (a = 3.608 Å), and is 6.2 Å thick, with its lowest 50% of atoms held. In rev-vdW-DF2's tests of this slab with Cl, CO and an adatom, a finer k-mesh than the energies' moved an energy of adsorption by up to 0.02 eV (1.4%), a wider cell (where the site was the same) by 0.03 eV (2.2%), and more held layers by 0.04 eV (3.0%), where the percentages are of those energies' mean size.", "method": "Plane-wave PAW DFT in our DFT code. rev-vdW-DF2 made the structures and vibrations, from starts that learned potentials proposed, and r²SCAN+rVV10, optB88-vdW and RPBE are single points on those structures. optB88-vdW is close kin to rev-vdW-DF2, so their agreement shows little, and RPBE has no dispersion, so it binds large fragments too weakly. A star marks what is adsorbed. Each fragment is alone in its cell on a clean face, where a film that grows is crowded and rough. Energies are electronic, with no zero-point energy unless they say so. The slab is Cu100, with its lowest 50 atoms held, in a cell of 1.41 nm² by 25 Å, with a dipole correction. Its k-mesh is 2×2 shifted for structures and 3×3 shifted for energies, which are extrapolated from a Gaussian smearing of 0.2 eV. Each energy had a search for lower electronic states. rev-vdW-DF2's also tested for a magnet, and the other methods have spin only where it found one. Wavenumbers are with the slab held still, so by the reduced mass the stretch of a bond to one of its atoms is too low, by up to about half where that atom is much the lighter. Reactants and products are each at their lowest found, and apart, from runs that aren't among those timed here. Atoms count as bonded within 1.22 times the sum of their covalent radii plus 0.1 Å, and hollows of different stacking aren't told apart.", "search": "The learned potential PET-MAD began 32 scans, and refined the lowest, which it also tried at 24 other places. Another learned potential climbed from 32 copies of the lowest tops. DFT tried 3 of the lowest paths, and a lower one may exist. Moves between sites and conformers are taken to be faster than the step. One calculator jumped between all these structures, which is the likely cause of any warning on its trajectory's energy.", "known_errors": ["Against 15 barriers of small molecules on Ru, Rh, Ir and NiAl, derived from measurements (three are those of functionals that match molecular beams, one of them RPBE), the mean absolute error was 0.41 eV (46% of the mean size) in rev-vdW-DF2, 0.50 (55%) in r²SCAN+rVV10, 0.35 (39%) in optB88-vdW and 0.16 (18%) in RPBE. On average rev-vdW-DF2 put the 7 from the gas 0.56 eV (77%) too low, the 5 splittings on the surface 0.29 eV (31%) too low and the 3 recombinations 0.28 eV (22%) too high. In rev-vdW-DF2, 29 differences between them of over 0.2 eV (0.87 on average) were 58% off, and 86% had the right sign. So rev-vdW-DF2 missed our pass mark (0.2 eV and 25%, with differences under 50% off and 85% right in sign). RPBE met it. Trends between faces are barely tested. No measured case had a halogen, a precursor or a large ligand, or was on Mo or a silicide.", "In all 26 whole reactions that were checked against tabulated enthalpies (of metal halides, carbonyls and RuO₄), all four methods put the way from the gaseous precursor to the film too far uphill, by a mean 1.6 to 1.9 eV a molecule (47% to 57% of the mean size). Their spread doesn't show this error, and how it's shared among the steps is unknown.", "A random 162 steps were searched again on PET-MAD alone, about three times as hard and from another seed. In rev-vdW-DF2 its top was over 0.1 eV lower (about 14% of a typical barrier) in 24, and that much higher in 11. Only 10 of the lower ones were converged saddles that lead to the products, and those were at most 0.5 eV lower.", "As a test of the program alone, VASP made r²SCAN+rVV10 single points on the same structures for 1099 steps of smaller fragments without spin. Its barriers differed from our DFT code's by a mean 0.004 eV (0.6% of their mean size), and by at most 0.03."], "outcome": "The top is a saddle that was converged on DFT's forces, with a negative curvature along its mode. DFT relaxations from its two sides gave the structures before and after it. Those could stop at 0.05 eV/Å, so either may be a shelf and no true minimum.", "top_above_the_reactants_eV": {"rev-vdW-DF2": 1.27, "r²SCAN+rVV10": 1.17, "optB88-vdW": 1.34, "RPBE": 1.8, "range": "0.63 eV, 45% of their mean size (0.17 eV without RPBE)"}, "reaction_energy_eV": {"rev-vdW-DF2": 1.07, "r²SCAN+rVV10": 0.95, "optB88-vdW": 1.17, "RPBE": 1.34, "range": "0.39 eV, 34% of their mean size (0.22 eV without RPBE)", "signs": "agree"}, "rates": {"about": "By transition-state theory, at kT/h over the highest in free energy of the top and the two sides, with no tunnelling, diffusion or count of equivalent paths. Where two fragments meet, a constant is per site, and is to be multiplied by both coverages. The adsorbate's atoms vibrate harmonically on a rigid slab, with imaginary modes and those under 50 cm⁻¹ raised to that, which understates the entropy of what is loosely bound.", "°C": [200, 300, 400], "forward": {"rev-vdW-DF2_zero_point_change_to_the_top_eV": -0.03, "rev-vdW-DF2_prefactor_over_the_top_at_300_°C_per_s": "7.3e+11", "log10_rate_constant_per_s": {"rev-vdW-DF2": [-1.4, 1.0, 2.6], "r²SCAN+rVV10": [-0.3, 1.8, 3.3], "optB88-vdW": [-2.1, 0.3, 2.1], "RPBE": [-7.0, -3.7, -1.4], "range": [6.7, 5.5, 4.7], "range_without_RPBE": [1.8, 1.5, 1.2]}}, "backward": {"rev-vdW-DF2_zero_point_change_to_the_top_eV": 0.0, "rev-vdW-DF2_prefactor_over_the_top_at_300_°C_per_s": "2.8e+11", "log10_rate_constant_per_s": {"rev-vdW-DF2": [9.3, 9.7, 9.9], "r²SCAN+rVV10": [9.1, 9.5, 9.8], "optB88-vdW": [9.6, 9.9, 10.1], "RPBE": [6.6, 7.4, 8.0], "range": [3.0, 2.5, 2.1], "range_without_RPBE": [0.5, 0.4, 0.3]}}}, "in_rev-vdW-DF2": {"apart": {"Al(iPr-amd)(CH3)*": "Al to 3 Cu", "Al(CH3)*": "Al to 3 Cu", "iPr-amd*": "N to 1 Cu (×2)"}, "along_the_path": {"before": {"eV_against_the_top_on_the_structures_mesh": -0.47, "parting_Al1–N22_Å": 1.98, "bonded": "Al to 3 Cu; N to 1 Cu (×2)"}, "top": {"eV_against_the_top_on_the_structures_mesh": 0.0, "parting_Al1–N22_Å": 3.24, "bonded": "Al to 3 Cu; N to 1 Cu (×2)"}, "after": {"eV_against_the_top_on_the_structures_mesh": -0.12, "parting_Al1–N22_Å": 4.3, "bonded": "Al to 3 Cu; N to 1 Cu (×2)"}}, "at_the_top": {"bonds_to_the_slab_Å": {"Al1–Cu(s)": [2.38, 2.41, 2.49], "N11–Cu(s)": [2.03], "N22–Cu(s)": [2.0]}, "own_bonds_Å": {"Al1–C2": 1.96, "C6–C10": 1.52, "C10–N11": 1.34, "N11–C12": 1.48, "C12–C14": 1.52, "C12–C18": 1.53, "C10–N22": 1.34, "N22–C23": 1.48, "C23–C25": 1.53, "C23–C29": 1.53}, "bader_charge_e": 0.45, "bader_charges_e": {"Al1": 1.66, "C2": -0.73, "C6": 0.02, "C10": 1.0, "N11": -1.08, "C12": 0.35, "C14": 0.0, "C18": 0.01, "N22": -1.11, "C23": 0.33, "C25": 0.01, "C29": 0.02}, "work_function_eV": {"clean": 5.04, "with_it": 3.92}, "d_band_centre_of_the_bonded_atoms_when_clean_eV": -2.45, "largest_move_of_a_slab_atom_Å": 0.36, "wavenumbers_cm-1": "33 37 55 67 68 75 85 109 125 130 135 142 148 156 159 202 213 218 231 233 253 289 316 330 386 415 431 447 495 504 576 616 621 643 674 763 804 861 886 893 906 922 926 987 1003 1027 1087 1108 1114 1122 1150 1154 1161 1265 1284 1292 1332 1338 1345 1346 1351 1365 1382 1390 1394 1402 1406 1411 1418 1424 1427 1429 1441 1443 1467 1467 2675 2832 2871 2918 2927 2930 2952 2959 2962 2981 2982 2989 3001 3002 3005 3009 3012 3019 3027 3144", "structure_Å": "Al1 0.00 0.00 1.87; C2 -0.01 -0.40 3.79; H3 -0.19 0.47 4.43; H4 -0.81 -1.14 3.98; H5 0.95 -0.87 4.08; C6 3.41 1.06 4.44; H7 2.78 0.35 4.99; H8 4.45 0.90 4.75; H9 3.12 2.06 4.75; C10 3.25 0.86 2.94; N11 3.68 -0.28 2.38; C12 4.25 -1.31 3.28; H13 3.92 -1.10 4.30; C14 3.74 -2.71 2.97; H15 4.06 -3.41 3.75; H16 4.14 -3.09 2.01; H17 2.64 -2.73 2.90; C18 5.78 -1.25 3.28; H19 6.20 -1.98 4.00; H20 6.18 -1.51 2.28; H21 6.15 -0.25 3.53; N22 2.67 1.81 2.19; C23 2.28 3.13 2.74; H24 1.92 3.68 1.84; C25 3.44 4.00 3.24; H26 3.79 3.76 4.25; H27 4.30 3.92 2.55; H28 3.12 5.06 3.24; C29 1.05 3.14 3.66; H30 1.21 2.61 4.62; H31 0.19 2.68 3.15; H32 0.78 4.18 3.89; Cu(s) -1.38 -0.54 -0.02; Cu(s) 1.22 -0.57 -0.08; Cu(s) -0.09 1.67 0.03; Cu(s) 3.78 -0.53 0.36; Cu(s) 2.50 1.69 0.21"}}, "notes": ["Whatever has over nine atoms other than H is in a wider cell than the rest. Each energy is taken against its own cell's clean slab."], "doubts": ["Some of these results are doubtful; see the notes after them."], "notes_on_the_results": {"doubts": ["On a rigid slab the saddle has no imaginary mode, so its lowest one is left out of the rates."]}, "run_times": ["a search for a fragment's poses with the learned potential PET-MAD (132 atoms): 1,088 s on 16 vCPUs (AMD EPYC).", "a search for a step's saddles with the learned potential PET-MAD (132 atoms): 2,847 s on 16 vCPUs (AMD EPYC).", "rev-vdW-DF2 search for a saddle and its ends in our DFT code, with the learned potential PET-MAD choosing the steps (132 atoms): 5,684 s on 16 vCPUs (Intel Xeon).", "rev-vdW-DF2 relaxation of a slab in our DFT code (100 atoms): 52 s on 16 vCPUs (AMD EPYC).", "rev-vdW-DF2 single point on a slab in our DFT code, with a search for lower electronic states, 3 runs (100 to 132 atoms): 39 to 1,345 s each on 16 vCPUs (AMD EPYC, Intel Xeon).", "r²SCAN+rVV10 single point on a slab in our DFT code, with a search for lower electronic states, 2 runs (100 to 132 atoms): 264 to 658 s each on 16 vCPUs (AMD EPYC, Intel Xeon).", "optB88-vdW single point on a slab in our DFT code, with a search for lower electronic states, 2 runs (100 to 132 atoms): 152 to 194 s each on 16 vCPUs (AMD EPYC, Intel Xeon).", "RPBE single point on a slab in our DFT code, with a search for lower electronic states, 2 runs (100 to 132 atoms): 101 to 118 s each on 16 vCPUs (AMD EPYC, Intel Xeon).", "searches for saddles and their ends with a learned potential, and not DFT (132 atoms): 24 s on one shared H100.", "rev-vdW-DF2 force constants of an adsorbate by finite differences in our DFT code, 6 runs (132 atoms): 1,371 to 3,358 s each on 16 vCPUs (AMD EPYC, Intel Xeon)."]}